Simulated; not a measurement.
{"formula": "AuSbO3", "space_group": "C2/m", "property": "point defect", "of": {"defect": "Sb on Au's site"}, "method": {"name": "HSE06 supercell at one k-point, with the atoms held where r²SCAN left them after a search in PBEsol, and corrected for its size", "program": "VASP 6.6.1, with our DFT code for the band gap and the permittivities, and pydefect 0.10.1 for the correction", "known_error": "This sort of defect wasn't checked systematically, but donors' levels deeper than 0.1 eV were 0.3 eV from measured ones on average, and anion vacancies' 0.5 eV; those tests had no host whose gap r²SCAN closes."}, "notes": ["Charges from +2 to 0 were calculated, in a supercell of 60 atoms whose images lie 9.5 Å apart. There, at one mean-value k-point, away from Γ, VASP relaxed twelve defect structures with PBEsol, and then, with r²SCAN, the best at each charge that the defect held. A relaxation stops, often at its first step in the second functional, once it is predicted to gain under 4 meV more in the first or 8 meV in the second, and that gain is counted. One that runs out of steps may have up to 50 meV left. The size correction (after Kumagai and Oba) uses a static permittivity of 5.7 to 7.8 by axis, from our DFT code's perturbation theory with r²SCAN. That functional gives this crystal next to no gap, so the permittivity is a rough one, from a coarse k-mesh that avoids the points of high symmetry, and with the response to a field in HSE06.", "Only the nearest neighbours are listed, so longer bonds may be left out."], "caution": "Some of these results are doubtful; see the notes after them.", "values": {"host_band_gap_eV": 0.52, "stable_charges": [2, 0], "further_charges_may_be_stable": true, "transition_levels": [{"charges": "+2/0", "above_valence_band_eV": null, "below_conduction_band_eV": null}]}, "structure": {"cell": {"a": 5.394, "b": 9.218, "c": 6.471, "beta": 105.76}, "sites": [["Au", "4g", 0, 0.1813, 0], ["Sb", "4h", 0, 0.34, 0.5], ["O", "4i", 0.4458, 0, 0.6832], ["O", "8j", 0.1294, 0.1893, 0.329]], "relaxed_in": "r²SCAN", "starting_structure": "a calculated one from the Open Quantum Materials Database"}, "ground_state": {"method": "r²SCAN", "program": "our DFT code", "energy_above_hull_meV_per_atom": 40, "magnetic_order": "none"}, "notes_on_the_results": {"notes": ["The perfect crystal gains by a distortion that a defect or a carrier set off in another calculation, so it is probably unstable at 0 K, and these numbers are for the undistorted form.", "VASP then ran HSE06 on two of the defect's structures and on the perfect cell, with the atoms held. Those are the states that were stable in r²SCAN or might become so, and the hybrid hasn't tested any other charge. The valence-band top is the perfect cell's highest level, moved by r²SCAN's step from its k-point to the true top, and the gap of 0.5 eV is HSE06's by our DFT code. Spin–orbit coupling is left out, and may narrow that gap by up to a few tenths of an eV.", "As the Fermi level rises through the gap, the defect's charge goes from +2 to 0. (+2/0) isn't settled: at a charge of 0, a further electron may well be held like the one before it, but this method can't show by how much. It isn't known whether the defect can turn negative.", "Counting from the valence-band top, the study from r²SCAN's energies, in the same gap, has (+2/+1) not settled; (+1/0) not settled. Not all of that study's levels are settled.", "At a charge of +2, it has 4 O at 2.29 to 2.38 Å and 2 Au at 2.77 Å, where Au had 2 O at 2.05 Å, and lies 1.7 Å off the site. At a charge of +1, with one unpaired electron and 67% of the atoms' spin on one Sb and two Au, it has 4 O at 2.30 to 2.37 Å and 2 Au at 2.77 Å, where Au had 2 O at 2.05 Å, and lies 1.6 Å off the site.", "At a charge of +1, HSE06 leaves a force of 0.8 eV/Å, net of any in the perfect cell, on an atom, so that state might gain up to some tenths of an eV by relaxing.", "Not every starting structure settled in the search for a distortion that traps an electron at a charge of +2, so a lower state at a charge of +1 may have been missed.", "In r²SCAN the crystal's bands meet or nearly do, so its step to the valence-band top is rough.", "The remaining notes are on the crystal's structure and ground state.", "The ground state's bands, in r²SCAN, touch or overlap only slightly, and that functional can close a real gap."]}, "run_times": {"this_property": ["Our DFT code, r²SCAN single point, 2 runs (10 atoms): 5 s (63 k-points) and 9 s (245 k-points) on 4 vCPUs.", "Our DFT code, r²SCAN single point with band energies, 5 runs (10 atoms): from 8 s (180 k-points, bands at 27 k-points) to 2.7 min (180 k-points, bands at 1,373 k-points) on 4 vCPUs, summing to 3.4 min.", "Our DFT code, HSE06 single point with band energies, 2 runs (10 atoms, 100 k-points): 52 s (bands at 4 k-points) and 2.2 min (bands at 5 k-points) on 16 vCPUs.", "Our DFT code, r²SCAN DFPT permittivity and Born charges with their ground state (10 atoms, 48 k-points): 2.4 min on 4 vCPUs (AMD EPYC 9R45).", "Our DFT code, HSE06 DFPT permittivity and Born charges with their ground state (10 atoms, 48 k-points): 12 min on 16 vCPUs (AMD EPYC).", "Our DFT code, r²SCAN DFPT Γ-point phonons with their ground state (10 atoms, 48 k-points): 20 s on 16 vCPUs (AMD EPYC).", "pydefect, finite-size charge corrections, 11 runs: 2 to 3 s each on 4 vCPUs, summing to 25 s.", "Its runs, timed or not, include those on the perfect crystal, and the semilocal search for the defect's structures."]}}